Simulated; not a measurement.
{"material": "amorphous C₅₉Si₂₃N₁₈ at 2.581 g/cm³", "family": "covalent amorphous films", "design": {"base": "C", "second": "Si", "second_percent": 23, "third": "N", "third_percent": 18, "fourth": null, "fourth_percent": 0, "packing": 84}, "nominal_atomic_percent": {"C": 59.0, "N": 18.0, "Si": 23.0}, "method": "One cell of this glass, which learned potentials quenched from the melt and DFT then relaxed. One cell's values scatter about the glass's. Springs hindered gas molecules from forming while it was hot, and where there is Si they also hinder any O from bonding to C or H. The density is an input. So fast a quench leaves far more dangling bonds than a real film has, and the composition may really crystallise or unmix. VASP then calculated the cells in r²SCAN+rVV10 at one k-point, without spin. A learned potential proposes how the ions follow a strain or a field, and directions in which it slides are pinned. That can leave one cell's modulus a fifth too high. The moduli are Voigt's averages, an upper bound. Neighbours are counted within 0.4 Å of the sum of their covalent radii but not across four-membered rings, and their means are over the atoms other than hydrogen. The mean bond length averages each kind of bond's median, and leaves out bonds to hydrogen. The formation energy is from the elements' crystals and molecules, with no correction. The electrons' responses are plain r²SCAN's. The spectrum is of independent electrons on a finer mesh, with the empty bands raised by HSE06's shift. The index is at 633 nm, from ε∞ in a finite field, with that spectrum's dispersion.", "check_against_measurements": {"summary": "Against measurements on deposited films, at their measured densities, this method's mean error, and its root-mean-square error in a change, were: Young's modulus 15% high and 31% (9 cases, and 4 with no value); index 31% high and 76% (10 cases, and 7 with no value); dielectric constant κ 4% low and 23% (13 cases, and 1 with no value). Over amorphous materials of all sorts, they were 1% high and 2% for 50 bond lengths, and 1% high and 13% for 53 coordination numbers. The index did no better than predicting no change. No formation energy or thermal conductivity was compared.", "properties": {"Young's modulus": {"bar": "missed, with an error in a change of 31%, against a bar of 22% and 143% for predicting no change", "least_change_taken_as_resolved": "37%"}, "dielectric constant κ": {"bar": "missed, with an error in a change of 23%, against a bar of 15% and 40% for predicting no change", "least_change_taken_as_resolved": "27%"}, "mean bond length": {"bar": "missed, with an error in a change of 2.7% among films, against a bar of 2% and 22% for predicting no change", "least_change_taken_as_resolved": "4%"}, "mean coordination number": {"bar": "missed, with an error in a change of 13% (15% among films), against a bar of 10% and 69% for predicting no change", "least_change_taken_as_resolved": "17%"}}, "failed": {"refractive index": "an error in a change of 76%, against a bar of 3.5% and 18% for predicting no change"}}, "atoms_in_the_cell": {"C": 59, "N": 18, "Si": 23}, "density_g_per_cm3": 2.581, "youngs_modulus_gpa": 248.488, "mean_coordination": 3.3, "mean_bond_length_angstrom": 1.654, "formation_energy_ev_per_atom": 0.067, "pressure_gpa": -5.222, "bulk_modulus_gpa": 148.825, "shear_modulus_gpa": 101.696, "hse06_gap_between_levels_at_gamma_ev": 0.478, "failures": ["It gave no response to a field. Its gap in r²SCAN is under 0.25 eV, which is too narrow for a finite field."], "structure_from_the_learned_potential": {"cubic_cell_side_angstrom": 10.111, "positions_angstrom": {"C": [[5.156, 4.057, 1.173], [1.307, 0.403, 7.832], [9.892, 1.727, 1.417], [8.668, 2.399, 6.212], [9.66, 1.436, 6.671], [8.117, 5.466, 2.902], [2.049, 9.998, 1.39], [0.056, 1.217, 2.713], [3.021, 7.9, 2.418], [8.862, 9.207, 8.963], [6.859, 1.894, 8.676], [7.727, 2.932, 8.955], [7.789, 0.6, 3.146], [8.663, 5.136, 4.147], [9.754, 10.021, 4.641], [1.373, 10.104, 6.461], [2.908, 8.136, 0.066], [3.384, 6.859, 0.312], [0.557, 1.383, 0.241], [3.426, 6.555, 1.79], [3.668, 6.023, 9.25], [5.342, 4.146, 5.403], [2.733, 8.772, 8.905], [8.135, 4.331, 5.188], [7.077, 1.38, 2.246], [2.625, 8.739, 1.341], [3.008, 8.415, 3.751], [0.243, 7.217, 6.027], [8.962, 8.705, 0.064], [6.844, 5.0, 2.434], [9.17, 3.684, 5.981], [4.353, 1.186, 9.651], [6.593, 3.86, 1.698], [3.725, 7.803, 4.913], [3.45, 8.685, 6.239], [8.785, 2.533, 1.031], [1.202, 6.037, 5.691], [9.799, 7.573, 7.171], [2.398, 9.583, 5.688], [8.941, 7.958, 8.087], [7.252, 2.275, 5.787], [3.659, 6.786, 7.95], [10.042, 1.891, 9.214], [4.275, 4.824, 4.295], [4.864, 8.605, 5.511], [3.013, 2.28, 3.023], [2.334, 9.572, 4.231], [1.547, 0.381, 0.166], [7.532, 2.658, 1.668], [9.165, 0.725, 3.558], [0.163, 0.479, 5.811], [0.238, 1.375, 7.937], [6.835, 3.541, 5.301], [9.044, 2.893, 9.663], [4.331, 1.177, 0.8], [8.571, 7.98, 1.074], [7.404, 4.244, 8.657], [1.938, 9.972, 8.972], [3.264, 8.096, 7.709]], "N": [[6.093, 4.579, 8.333], [1.104, 4.493, 8.292], [0.059, 7.183, 3.271], [6.378, 9.58, 10.05], [7.67, 8.203, 4.735], [2.296, 3.473, 5.737], [6.742, 9.693, 7.108], [5.476, 9.826, 4.778], [8.377, 5.208, 8.747], [2.484, 3.86, 0.577], [4.035, 5.962, 6.888], [5.962, 8.783, 2.239], [6.461, 6.729, 9.898], [6.721, 6.706, 6.99], [1.477, 4.697, 3.205], [4.657, 1.562, 6.692], [0.284, 5.592, 0.797], [3.721, 3.315, 8.123]], "Si": [[7.601, 6.72, 8.463], [5.647, 5.367, 6.803], [1.812, 5.122, 1.578], [6.063, 0.823, 6.042], [5.824, 0.248, 1.382], [6.735, 8.124, 0.808], [6.752, 9.261, 3.711], [9.309, 6.56, 1.901], [5.372, 5.336, 9.772], [3.241, 6.116, 5.359], [1.898, 0.821, 2.998], [9.473, 8.157, 4.58], [6.594, 8.209, 6.158], [0.373, 5.688, 4.092], [2.687, 3.688, 4.014], [4.893, 5.372, 2.584], [3.872, 3.076, 6.392], [7.264, 0.067, 8.686], [3.697, 2.853, 1.47], [9.892, 4.644, 9.454], [5.021, 2.127, 8.287], [0.89, 4.337, 6.516], [2.702, 4.337, 9.028]]}}, "structure_relaxed_by_dft": {"cubic_cell_side_angstrom": 10.111, "positions_angstrom": {"C": [[5.144, 4.032, 1.175], [1.322, 0.417, 7.832], [9.883, 1.736, 1.436], [8.689, 2.409, 6.197], [9.694, 1.47, 6.668], [8.143, 5.464, 2.883], [2.056, 9.998, 1.394], [0.059, 1.26, 2.764], [3.026, 7.893, 2.422], [8.886, 9.233, 8.964], [6.86, 1.895, 8.762], [7.761, 2.957, 8.939], [7.795, 0.567, 3.095], [8.657, 5.165, 4.146], [9.704, 10.03, 4.673], [1.383, 10.111, 6.464], [2.927, 8.137, 0.074], [3.374, 6.84, 0.317], [0.549, 1.381, 0.249], [3.409, 6.542, 1.791], [3.658, 6.011, 9.261], [5.332, 4.138, 5.412], [2.74, 8.771, 8.906], [8.123, 4.36, 5.188], [7.082, 1.364, 2.209], [2.655, 8.743, 1.339], [3.009, 8.41, 3.755], [0.21, 7.205, 6.058], [8.98, 8.724, 0.065], [6.892, 4.994, 2.38], [9.178, 3.714, 5.996], [4.326, 1.087, 9.64], [6.588, 3.845, 1.68], [3.734, 7.807, 4.915], [3.46, 8.68, 6.252], [8.793, 2.541, 1.034], [1.217, 6.056, 5.716], [9.748, 7.573, 7.187], [2.405, 9.563, 5.692], [8.9, 7.988, 8.108], [7.29, 2.271, 5.753], [3.647, 6.759, 7.962], [10.065, 1.911, 9.226], [4.272, 4.821, 4.293], [4.869, 8.625, 5.503], [3.036, 2.267, 3.059], [2.344, 9.567, 4.235], [1.544, 0.367, 0.176], [7.5, 2.644, 1.633], [9.153, 0.736, 3.575], [0.186, 0.492, 5.812], [0.273, 1.414, 7.93], [6.852, 3.548, 5.273], [9.061, 2.913, 9.666], [4.284, 1.164, 0.793], [8.56, 7.964, 1.038], [7.432, 4.242, 8.631], [1.941, 9.967, 8.98], [3.269, 8.08, 7.714]], "N": [[6.094, 4.567, 8.328], [1.112, 4.51, 8.301], [0.077, 7.209, 3.291], [6.383, 9.548, 9.997], [7.643, 8.197, 4.716], [2.306, 3.481, 5.76], [6.769, 9.701, 7.088], [5.465, 9.836, 4.763], [8.395, 5.244, 8.727], [2.481, 3.865, 0.605], [4.021, 5.93, 6.909], [5.943, 8.78, 2.193], [6.397, 6.707, 9.885], [6.698, 6.713, 6.982], [1.485, 4.705, 3.222], [4.704, 1.577, 6.711], [0.299, 5.621, 0.8], [3.716, 3.265, 8.178]], "Si": [[7.56, 6.723, 8.473], [5.648, 5.35, 6.803], [1.806, 5.133, 1.592], [6.091, 0.836, 6.02], [5.827, 0.238, 1.321], [6.707, 8.086, 0.767], [6.725, 9.258, 3.674], [9.327, 6.587, 1.917], [5.356, 5.281, 9.772], [3.235, 6.118, 5.37], [1.897, 0.826, 3.008], [9.438, 8.146, 4.597], [6.59, 8.214, 6.164], [0.378, 5.69, 4.116], [2.699, 3.694, 4.033], [4.893, 5.383, 2.578], [3.885, 3.074, 6.422], [7.289, 0.095, 8.666], [3.678, 2.848, 1.487], [9.898, 4.685, 9.46], [5.045, 2.095, 8.323], [0.886, 4.35, 6.523], [2.689, 4.316, 9.049]]}}, "run_times": ["melt and quenches on learned NEPs in LAMMPS, and an anneal on PET-MAD-S 1.6, 6 runs (100 atoms): 3,782 to 4,626 s each on 4 vCPUs (AMD EPYC).", "r²SCAN+rVV10 relaxation in VASP, 4 runs (100 atoms): 360 to 1,020 s each on 16 vCPUs (AMD EPYC).", "r²SCAN response to a field in VASP (100 atoms): 991 s on 16 vCPUs (Intel Xeon).", "r²SCAN+rVV10 force constants in VASP (100 atoms): 415 s on 16 vCPUs (AMD EPYC).", "r²SCAN+rVV10 elastic constants in VASP, 4 runs (100 atoms): 696 to 1,994 s each on 16 vCPUs (AMD EPYC, Intel Xeon).", "HSE06 levels in VASP, 2 runs (100 atoms): 71 to 91 s each on 16 vCPUs (AMD EPYC, Intel Xeon).", "r²SCAN optical spectrum in VASP, 2 runs (100 atoms): 241 to 463 s each on 16 vCPUs (AMD EPYC, Intel Xeon).", "r²SCAN response to a field in VASP, with no result: 44 s on 16 vCPUs (AMD EPYC)."]}